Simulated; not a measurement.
{"series": "Core levels of the products of the adsorption of MoCl5 on bare silicides and aluminides", "what_changes": "the compound", "about": "These values are gathered from the members' own records, and the series may have further members that aren't given here. A pair of members is compared in the methods that have both. The methods disagree on it if two put it in opposite orders, each by more than any stated margin, and it's otherwise too close to tell if one is within that margin. Signs are counted likewise. A percentage is null where the mean size is within the margin. Agreement between methods doesn't show that they're right.", "quantities": [{"quantity": "Mo 3d5/2 binding energy from the Fermi level, in eV", "methods_and_checks": ["Plane-wave PAW DFT in VASP 6.6.1, as the difference of total energies with and without a core hole, corrected on a surface for the hole's periodic images. Each functional takes the same structure, which r²SCAN+rVV10 in our DFT code relaxed, mostly from a learned potential's proposal. Each element's binding energies are tied to one measured line, so the functionals' agreement on their size shows little, and it's their changes between members that test them. The runs have a frozen core, and on our test molecules r²SCAN's 2p shifts of Al, Si, P and S were on average 6 to 7% larger than all-electron PySCF's, by up to 0.6 eV, and some metals' were off by as large a share or more. A small shift whose initial- and final-state parts nearly cancel can be off by a larger one. A member with unlike atoms of an element gives the sort that its note names. Unless the quantity names an element, that atom can be of another element from one member to the next, as the one that binds comes first. Outside metals each face has its own zero, its vacuum level, so a change of binding energy between faces includes that of their potentials, and spectra wouldn't show it as it stands. Members can differ in their site and coverage, and their own records have the known errors."], "members": [{"member": "bare C54-TiSi₂(001)", "note": "3d5/2 of Mo in Cl3Mo, bonded to 3 Cl, and to 2 Si and 2 Ti of the surface; its own record has a doubt; its sort is unchecked against measurements", "r²SCAN": 227.76, "RPBE": 227.71, "PBEsol": 227.69}, {"member": "bare CoSi₂(111), ending in a Si–Co–Si trilayer", "note": "3d5/2 of Mo in Cl3Mo, bonded to 3 Cl, and to 4 Si and 3 Co of the surface; its sort is unchecked against measurements", "r²SCAN": 227.53, "RPBE": 227.5, "PBEsol": 227.49}, {"member": "bare NiSi(010), in the setting Pnma, whose b is the shortest axis", "note": "3d5/2 of Mo in Cl4Mo, bonded to 4 Cl, and to Si of the surface; its own record has a doubt; its sort is unchecked against measurements", "r²SCAN": 228.05, "RPBE": 227.89, "PBEsol": 227.83}, {"member": "bare RuAl(110)", "note": "3d5/2 of Mo in Cl4Mo, bonded to 4 Cl, and to 2 Ru and Al of the surface; its own record has a doubt; its sort is unchecked against measurements", "r²SCAN": 228.44, "RPBE": 228.32, "PBEsol": 228.3}], "agreement": {"margin": 0.1, "all methods": {"on_each_member's_sign": {"agree": 4, "disagree": 0}, "on_each_pair's_order": {"agree": 6, "disagree": 0}}, "RPBE against r²SCAN": {"on_each_member's_sign": {"agree": 4, "disagree": 0}, "on_each_pair's_order": {"agree": 6, "disagree": 0}, "mean_difference": -0.09, "mean_absolute_difference_as_percent_of_the_mean_size": 0.0, "mean_absolute_difference_in_changes_between_members_as_percent_of_their_mean_size": 15.2}, "PBEsol against r²SCAN": {"on_each_member's_sign": {"agree": 4, "disagree": 0}, "on_each_pair's_order": {"agree": 6, "disagree": 0}, "mean_difference": -0.117, "mean_absolute_difference_as_percent_of_the_mean_size": 0.1, "mean_absolute_difference_in_changes_between_members_as_percent_of_their_mean_size": 20.2}}}, {"quantity": "Cl 2p3/2 binding energy from the Fermi level, in eV", "methods_and_checks": ["Plane-wave PAW DFT in VASP 6.6.1, as the difference of total energies with and without a core hole, corrected on a surface for the hole's periodic images. Each functional takes the same structure, which r²SCAN+rVV10 in our DFT code relaxed, mostly from a learned potential's proposal. Each element's binding energies are tied to one measured line, so the functionals' agreement on their size shows little, and it's their changes between members that test them. The runs have a frozen core, and on our test molecules r²SCAN's 2p shifts of Al, Si, P and S were on average 6 to 7% larger than all-electron PySCF's, by up to 0.6 eV, and some metals' were off by as large a share or more. A small shift whose initial- and final-state parts nearly cancel can be off by a larger one. A member with unlike atoms of an element gives the sort that its note names. Unless the quantity names an element, that atom can be of another element from one member to the next, as the one that binds comes first. Outside metals each face has its own zero, its vacuum level, so a change of binding energy between faces includes that of their potentials, and spectra wouldn't show it as it stands. Members can differ in their site and coverage, and their own records have the known errors."], "members": [{"member": "bare C54-TiSi₂(001)", "note": "2p3/2 of Cl, bonded to Ti of the surface; its sort is unchecked against measurements", "r²SCAN": 197.89, "RPBE": 197.92, "PBEsol": 197.96}, {"member": "bare CoSi₂(111), ending in a Si–Co–Si trilayer", "note": "2p3/2 of Cl, bonded to Si and Co of the surface; its sort is unchecked against measurements", "r²SCAN": 198.77, "RPBE": 198.78, "PBEsol": 198.83}, {"member": "bare NiSi(010), in the setting Pnma, whose b is the shortest axis", "note": "2p3/2 of Cl in Cl4Mo, bonded to Mo, and to Si of the surface; its sort is unchecked against measurements", "r²SCAN": 199.03, "RPBE": 198.99, "PBEsol": 199.03}, {"member": "bare RuAl(110)", "note": "2p3/2 of Cl, bonded to Al and 2 Ru of the surface; its sort is unchecked against measurements", "r²SCAN": 198.96, "RPBE": 198.99, "PBEsol": 199.05}], "agreement": {"margin": 0.1, "all methods": {"on_each_member's_sign": {"agree": 4, "disagree": 0}, "on_each_pair's_order": {"agree": 5, "disagree": 0, "too_close_to_tell": 1}}, "RPBE against r²SCAN": {"on_each_member's_sign": {"agree": 4, "disagree": 0}, "on_each_pair's_order": {"agree": 5, "disagree": 0, "too_close_to_tell": 1}, "mean_difference": 0.0075, "mean_absolute_difference_as_percent_of_the_mean_size": 0.0, "mean_absolute_difference_in_changes_between_members_as_percent_of_their_mean_size": 6.4}, "PBEsol against r²SCAN": {"on_each_member's_sign": {"agree": 4, "disagree": 0}, "on_each_pair's_order": {"agree": 5, "disagree": 0, "too_close_to_tell": 1}, "mean_difference": 0.055, "mean_absolute_difference_as_percent_of_the_mean_size": 0.0, "mean_absolute_difference_in_changes_between_members_as_percent_of_their_mean_size": 7.8}}}, {"quantity": "shift from the substrate's own line, of a surface atom that the species has changed, in eV", "methods_and_checks": ["Plane-wave PAW DFT in VASP 6.6.1, as the difference of total energies with and without a core hole, corrected on a surface for the hole's periodic images. Each functional takes the same structure, which r²SCAN+rVV10 in our DFT code relaxed, mostly from a learned potential's proposal. Each element's binding energies are tied to one measured line, so the functionals' agreement on their size shows little, and it's their changes between members that test them. The runs have a frozen core, and on our test molecules r²SCAN's 2p shifts of Al, Si, P and S were on average 6 to 7% larger than all-electron PySCF's, by up to 0.6 eV, and some metals' were off by as large a share or more. A small shift whose initial- and final-state parts nearly cancel can be off by a larger one. A member with unlike atoms of an element gives the sort that its note names. Unless the quantity names an element, that atom can be of another element from one member to the next, as the one that binds comes first. Outside metals each face has its own zero, its vacuum level, so a change of binding energy between faces includes that of their potentials, and spectra wouldn't show it as it stands. Members can differ in their site and coverage, and their own records have the known errors."], "members": [{"note": "2p3/2 of surface Ti bonded to 8 Si, and to Cl of the species; its own record has a doubt; its sort is unchecked against measurements", "RPBE": 0.84, "PBEsol": 0.84}, {"note": "2p3/2 of surface Co bonded to 7 Si, and to Cl and Mo of the species; its sort is unchecked against measurements", "r²SCAN": -0.14, "RPBE": -0.17, "PBEsol": -0.15}, {"note": "2p3/2 of surface Ni bonded to 4 Si, and to Cl of the species; its sort is unchecked against measurements", "r²SCAN": -0.94, "RPBE": -0.92, "PBEsol": -0.91}, {"note": "3d5/2 of surface Ru bonded to 6 Al and 4 Ru, and to Cl and Mo of the species; its sort is unchecked against measurements", "r²SCAN": 0.1, "RPBE": 0.1, "PBEsol": 0.11}]}]}